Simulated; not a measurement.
{"formula": "CmFeC2", "space_group": "Amm2", "property": "electric field gradients and quadrupole couplings", "method": {"name": "r²SCAN", "program": "dft", "known_error": "In our tests on 74 crystals, none a known magnet or with a U, 83 quadrupole couplings lay typically 10% from the measured ones, but small ones can be far off, and in four salts with nearly degenerate d orbitals Fe's Mössbauer splittings were mostly 1.6 to 3 times too large."}, "notes": ["The gradients are for atoms at rest. Vzz is the tensor's principal value of largest size.", "Spin–orbit coupling is left out, which can move the gradients at and beside Cm. In our tests it moved some heavy elements' by next to nothing, and Bi's in Bi₂Se₃ by over half.", "The remaining notes are on the crystal's structure and ground state.", "Nearly all the compounds of Cm from which the hull is built are copies of like elements' compounds, so a missing competing phase is likelier than usual.", "r²SCAN puts the magnetic metals Cr, Fe and Co too low in energy beside many of their compounds, so one that has been made can seem unstable, most of all where that element is among its competing phases.", "r²SCAN can give a metal moments that are too large, or that the real one lacks, and can choose the wrong order."], "caution": "Some of these results are doubtful; see the notes after them.", "values": {"sites": {"Cm": {"Vzz_1e21_V_per_m2": null}, "Fe": {"Vzz_1e21_V_per_m2": -4.32, "asymmetry": 0.2}, "C": {"Vzz_1e21_V_per_m2": 2.08, "asymmetry": 0.68}}}, "structure": {"cell": {"a": 3.864, "b": 4.541, "c": 5.949}, "sites": [["Cm", "2a", 0, 0, 0], ["Fe", "2b", 0.5, 0, 0.4058], ["C", "4e", 0.5, 0.1552, 0.7152]], "relaxed_in": "r²SCAN", "starting_structure": "a calculated one, made by putting other elements into a structure from the Materials Project or the Crystallography Open Database, with its cell estimated from like compounds, by learned potentials and a fit to DFT's volumes"}, "ground_state": {"method": "r²SCAN", "program": "dft", "energy_above_hull_meV_per_atom": 23, "magnetic_order": "antiferromagnetic"}, "notes_on_the_results": {"notes": ["In 10²¹ V/m², Vzz comes out as −15.9 (asymmetry 0.48) at Cm. That isn't given as a value, since the f shell may be partly filled, and this calculation can't be relied on for which of its orbitals are filled.", "By Löwdin's projections, C's p orbital along the axis of Vzz holds 1.06 electrons, and the two across it 1.14 each on average. These counts move charge from anions to cations, so they compare only between sites with like neighbours, and to about 0.03 electron. In our tests an imbalance of under 0.2 electron followed the gradient poorly.", "At Fe, a coarser mesh of k-points may change the gradient by up to a quarter, or by 0.04 × 10²¹ V/m² where it is small.", "The gradients are those of the magnetic state, whose order, uneven filling of the orbitals or slight distortion can give a site a gradient or an asymmetry that the structure's symmetry forbids. Where it makes a site's atoms differ, the largest is given. Vzz runs from −1.98 to +2.08 at C.", "The remaining notes are on the crystal's structure and ground state.", "Another structure of this formula, one built by analogy with a form of SmCoC₂, in space group Cc, lies 19 meV per atom below the crystal.", "In its magnetic order, a distortion strains the crystal by up to 0.9% and shifts atoms by up to 0.02 Å, which is averaged out in the structure that is given."]}, "run_times": {"this_property": ["r²SCAN single point with electric field gradients, 2 runs (8 atoms, spin-polarised): 2.1 min (1,944 k-points) and 4.0 min (4,004 k-points) on 16 vCPUs (Intel Xeon).", "r²SCAN single point (8 atoms, 936 k-points, spin-polarised): 2.5 min on 16 vCPUs (Intel Xeon).", "Together these used 2.3 vCPU-hours."]}}